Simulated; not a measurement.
{"capacitor": "A film of tetragonal (P4mm) BaTiO₃ (001), 11 cation planes thick, ending in BaO, at the polar bulk's lattice, between O-ended RuO₂(110) electrodes", "model": "It's a periodic stack at 0 K, which starts as one domain with abrupt, coherent interfaces, though the search may move their outermost anions. One slab of the electrode joins the film's top to the next image's bottom, which shorts the capacitor. The cell's area is 78.6 Å², each plane has 5 of the film's cations, and the electrodes are strained onto it. All but three planes at each face of the film move sideways as one, so in its middle the octahedra can't tilt, nor the film polarise in its plane.", "method": "Plane-wave PAW DFT in VASP 6.6.1 at 520 eV, with 2 irreducible k-points, Gaussian smearing of 0.15 eV and no spin. For each face the learned potential PET-MAD proposed structures, from a basin-hopping search of the registry and the outermost atoms' places, at one orientation of the electrode. Where it found several low ones, they were ranked by three DFT steps each, in a film of 9 cation planes whose middle was held as in the bulk. The whole stack's atoms and its third cell vector were then relaxed in r²SCAN+rVV10, with PET-MAD proposing the steps. Every other method is a single point on that structure. A barrier is the distance from the Fermi level to the film's band edge, extrapolated to its outermost cations along the straight line of the electrostatic potential at its middle's atoms, whose slope is the field. In a polar (001) fluorite that line is fitted with a tail from each face, which falls to 31% a plane, so its field is the one that the middle would have without the faces' distortions. r²SCAN+rVV10's edges are those of a crystal that repeats the film's middle, on a Γ-centred mesh and without spin–orbit coupling. Each other method's edges are those, moved by its difference from r²SCAN+rVV10 in the bulk. r²SCAN+rVV10, PBEsol, LDA and RPBE, whose gaps are too small, are each self-consistent in the whole stack. The values with HSE06's edges keep r²SCAN+rVV10's potential and Fermi level in the stack. The polarisation is the Berry phase of the crystal that repeats the middle, and the displacement field adds the electrons' response to the film's field, by PBEsol's optical permittivity. A layer's offset is null where it lacks a fifth or more of the bulk's anions. A contact is a pair within 1.2 times the sum of its covalent radii, and isn't a bond where anions lie between two metals.", "known_errors": "These ideal interfaces miss our marks against measured ones, which are rough, oxidised and full of defects. Our 52 barriers with HSE06's edges are a mean of 0.6 eV (28%) off, counting three that we couldn't calculate as wholly wrong, and their changes between electrodes 0.47 eV (94%), with 71% of signs right. In GaN the Fermi level always came out too near the valence band, by up to 1.2 eV. In our own tests, HSE06 in the whole stack differed from its edges alone by a mean of 0.15 eV, and by up to 0.7 (25%). An electrode twice as thick moved two stacks' barriers by up to 0.07 eV (3%), and Quantum ESPRESSO matched VASP's PBEsol barriers to a mean of 0.01 eV (under 1%). The barriers' changes on switching also miss our mark. Eight are a mean of 0.7 eV (130%) from measured ones, which is worse than guessing no change. SrRuO₃'s screening length on BaTiO₃ is 2.1 and 3.4 times two measured ones. An electrode twice as thick moved two stacks' changes by 0.05 eV (14 and 10%). Faces of nearly the same energy can have very different barriers, and the search can miss a lower one. Between HfO₂, Hf₀.₅Zr₀.₅O₂ and ZrO₂ on one electrode, beyond the usual shift between those films, 30% of the barriers differed by over 0.25 eV (14% of their mean), and the worst by 2.5 eV, which can reverse the change on switching. So such a difference may come from the face that was found, and not from the film or electrode.", "doubts": ["Some of these results are doubtful; see the notes after them."], "the_film's_bulk": {"lattice": "stress-free", "atoms_in_its_cell": 5, "that_cell's_r²SCAN+rVV10_edges_A": [3.965, 3.965, 4.061], "angles_deg": [90.0, 90.0, 90.0], "gaps_eV": {"r²SCAN+rVV10": 2.23, "PBEsol": 1.83, "LDA": 1.78, "RPBE": 1.91, "TASK": 2.62, "HSE06": 3.33}, "the_polar_phase's_r²SCAN+rVV10_polarisation_across_the_film_uC_per_cm2": 34.4, "its_PBEsol_optical_permittivity": 5.65}, "the_electrodes": {"crystal": "rutile RuO₂", "face": "O-ended RuO₂(110)", "r²SCAN+rVV10_bulk_a_b_c_A": [4.474, 4.474, 3.113], "principal_strains_to_fit_the_film_percent": [0.7, -0.9], "atomic_planes": 9, "atoms_in_its_first_plane": {"O": 4}}, "polarised_upwards": {"outcome": "Its middle is no longer one crystal: its layers differ, or its cells side by side do, as in domains. So no barrier or polarisation is given.", "between_the_outermost_cation_planes_A": 20.52, "r²SCAN+rVV10_cation_planes_from_the_bottom": {"height_A": [0.0, 2.24, 4.22, 6.29, 8.26, 10.32, 12.29, 14.35, 16.36, 18.43, 20.52], "cations'_offset_above_their_layer's_anions_A": [0.5, 0.18, 0.05, 0.1, 0.08, 0.09, 0.09, 0.09, 0.12, 0.05, -0.01], "that_offset_in_the_bulk_A": [0.13, 0.14, 0.13, 0.14, 0.13, 0.14, 0.13, 0.14, 0.13, 0.14, 0.13], "states_at_the_Fermi_level_per_eV_and_cation": [0.025, 0.0035, 0.00015, 0.00012, 2.7e-06, 1.6e-05, 1.5e-06, 0.00014, 0.0001, 0.003, 0.014], "cations'_mean_Bader_charge_e": [1.58, 2.23, 1.56, 2.29, 1.56, 2.29, 1.56, 2.29, 1.56, 2.25, 1.59]}, "r²SCAN+rVV10_interfaces": {"bottom": {"outermost_cations_to_the_electrode's_first_plane_A": 1.97, "that_plane's_buckling_A": 0.14, "outermost_non-metals'_heights_beyond_those_cations_A": {"O": [-0.33, -0.33, 0.9, 1.13, 1.15]}, "contacts_from_the_film_to_the_electrode": [{"pair": "O–Ru", "per_nm2": 3.8, "shortest_and_mean_A": [1.88, 1.91]}, {"pair": "Ba–O", "per_nm2": 12.7, "shortest_and_mean_A": [2.53, 2.82]}, {"pair": "Ba–Ru", "per_nm2": 24.2, "shortest_and_mean_A": [3.27, 3.88]}], "this_face_has_reacted": "The electrode took 3 of the film's O in each cell, against 5 of its cations in a plane.", "Bader_charge_of_the_electrode's_nearer_half_e_per_nm2": -0.94, "outermost_non-metals'_mean_Bader_charges_e": {"O": -1.1}, "search": "PET-MAD relaxed 192 structures, and DFT tried 4. In J/m² over the chosen one they had 0.17, 0.00, 0.18, 0.29 in r²SCAN+rVV10, roughly, and -0.05, 0.00, 0.02, 0.09 on PET-MAD."}, "top": {"outermost_cations_to_the_electrode's_first_plane_A": 1.99, "that_plane's_buckling_A": 0.18, "outermost_non-metals'_heights_beyond_those_cations_A": {"O": [-0.3, -0.29, -0.23, -0.21, 1.08]}, "contacts_from_the_film_to_the_electrode": [{"pair": "O–Ru", "per_nm2": 1.3, "shortest_and_mean_A": [1.93, 1.93]}, {"pair": "Ba–O", "per_nm2": 11.4, "shortest_and_mean_A": [2.57, 2.85]}, {"pair": "Ba–Ru", "per_nm2": 16.5, "shortest_and_mean_A": [3.31, 3.82]}], "this_face_has_reacted": "The electrode took 1 of the film's O in each cell, against 5 of its cations in a plane.", "Bader_charge_of_the_electrode's_nearer_half_e_per_nm2": -1.76, "outermost_non-metals'_mean_Bader_charges_e": {"O": -1.18}, "search": "PET-MAD relaxed 192 structures, and DFT tried 4. In J/m² over the chosen one they had 0.04, 0.05, 0.00, 0.20 in r²SCAN+rVV10, roughly, and -0.07, -0.07, 0.00, 0.21 on PET-MAD."}}, "r²SCAN+rVV10_structure": {"formula": "O128Ba30Ti25Ru24", "cell_A": [[3.965, 7.93, 0.0], [-7.93, 3.965, 0.0], [-2.889, -1.041, 33.184]], "only_these_atoms_are_printed": "those from 0.7 Å inside the outermost cations' planes to 3.7 Å outside", "atoms_x_y_z_A": "Ru -0.02 7.90 -3.29; O -2.94 1.61 -3.25; O -1.07 6.25 -3.25; Ru -3.47 3.45 -3.20; Ru -0.53 4.42 -3.20; Ru -2.52 10.38 -3.13; Ru 2.48 5.42 -3.12; O -1.87 8.54 -3.10; O 1.82 7.26 -3.09; O 0.11 2.61 -2.99; O -4.10 5.26 -2.99; Ru -2.92 6.87 -2.96; Ru -1.08 1.00 -2.94; O -4.80 7.55 -2.90; O -7.13 4.29 -2.89; Ru -5.96 5.92 -2.86; O -4.95 2.91 -2.03; O 0.94 4.97 -2.03; O -2.00 3.93 -1.93; O -3.98 9.89 -1.90; O -2.53 6.62 -1.15; O -1.49 1.27 -1.13; O -5.96 5.92 -0.90; Ba -3.98 4.15 -0.04; Ba -0.01 3.75 -0.02; Ba -4.17 8.06 0.01; Ba -3.77 11.73 0.01; Ba -0.01 7.91 0.04; O -1.95 9.79 0.33; O 1.91 6.03 0.33; O -2.01 9.77 20.23; O 1.97 6.06 20.24; O -1.97 1.80 20.30; O -2.01 6.07 20.31; Ba -0.02 7.93 20.46; Ba -0.06 3.90 20.48; Ba -3.92 4.00 20.50; Ba -4.12 7.96 20.57; Ba -3.84 11.81 20.59; O -5.92 5.87 21.60; O -3.92 9.84 22.41; O -1.92 3.89 22.45; O -4.86 2.82 22.58; O 1.05 4.89 22.59; Ru -5.89 5.86 23.53; O -4.76 7.50 23.62; O -4.01 5.22 23.64; O -7.02 4.22 23.65; Ru -2.44 10.30 23.67; O 0.16 2.54 23.69; Ru 2.56 5.38 23.70; Ru -3.38 3.38 23.71; O -1.80 8.47 23.71; Ru -0.46 4.38 23.73; O -1.03 6.22 23.77; O 1.94 7.21 23.77; O -2.78 1.55 23.79; Ru -2.90 6.83 23.85; Ru 0.07 7.84 23.94; Ru -0.93 0.92 23.95"}}, "notes_on_the_results": {"doubts": ["In this stack, the film didn't keep its starting state throughout. Its middle is no longer one crystal: its layers differ, or its cells side by side do, as in domains. So no barrier or polarisation is given.", "In this stack, the bottom face reacted in the search and isn't abrupt, as the electrode took 3 of the film's O in each cell, against 5 of its cations in a plane.", "In this stack, the top face reacted in the search and isn't abrupt, as the electrode took 1 of the film's O in each cell, against 5 of its cations in a plane."]}, "run_times": ["r²SCAN+rVV10 relaxation of the film's bulk crystal in VASP (5 atoms): 494 s on 32 vCPUs (AMD EPYC).", "r²SCAN+rVV10, PBEsol, LDA, RPBE, TASK band edges of the film's bulk crystal in VASP (5 atoms): 51 s on 32 vCPUs (AMD EPYC).", "HSE06 band edges of the film's bulk crystal in VASP (5 atoms): 881 s on 32 vCPUs (AMD EPYC).", "r²SCAN+rVV10 Berry phases and PBEsol optical permittivity of the film's bulk crystal in VASP (5 atoms): 1,003 s on 32 vCPUs (AMD EPYC).", "r²SCAN+rVV10 relaxation of an electrode's bulk crystal in VASP (6 atoms): 665 s on 16 vCPUs (AMD EPYC).", "search for an interface's structure with the learned potential PET-MAD, 2 runs (157 atoms): 816 to 1,041 s each on 32 vCPUs (AMD EPYC).", "first relaxation of a capacitor with the learned potential PET-MAD, 8 runs (182 to 207 atoms): 31 to 42 s each on 8 vCPUs (AMD EPYC).", "r²SCAN+rVV10 relaxation of a capacitor in VASP, with steps from PET-MAD, 8 runs (182 to 207 atoms): 3,353 to 6,274 s each on 32 vCPUs (AMD EPYC).", "r²SCAN+rVV10 single point of a capacitor in VASP, with Bader charges by critic2 (207 atoms): 1,787 s on 32 vCPUs (AMD EPYC).", "PBEsol, LDA, RPBE single points of a capacitor in VASP (207 atoms): 1,818 s on 32 vCPUs (Intel Xeon).", "PBEsol single point of a capacitor in VASP (207 atoms): 2,300 s on 32 vCPUs (Intel Xeon).", "r²SCAN+rVV10 single point of a capacitor with spin in VASP (207 atoms): 3,377 s on 32 vCPUs (AMD EPYC).", "r²SCAN+rVV10 single point of a capacitor with spin in VASP, with no result as it passed its time limit: 28,804 s on 32 vCPUs (AMD EPYC).", "TASK single point of a capacitor in VASP (207 atoms): 1,736 s on 32 vCPUs (AMD EPYC).", "r²SCAN+rVV10 band edges and Berry phase of a crystal that repeats the film's middle in VASP (5 atoms): 107 s on 32 vCPUs (AMD EPYC)."]}